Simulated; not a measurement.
{"formula": "Ca3Ir2Ga4", "space_group": "C2/m", "property": "orbital make-up of the electronic states", "method": {"name": "r²SCAN, with Löwdin's projections of the states", "program": "our DFT code", "known_error": "In our tests on 61 crystals, our DFT code and VASP agreed within 0.05 eV on a centre and 1 point on a share nine times in ten, but another choice of orbitals often changes a share by 10 to 60% of itself, and typically moves a centre by 0.1 eV, or by 0.3 for an early metal's d and 0.7 for a metal's p."}, "notes": ["Our DFT code projects the states on free atoms' orbitals, made orthogonal by Löwdin's method, and our own script averages over energy, so counts and shares are approximate.", "A shell's centre is the mean energy of the middle 80% of its filled states, over all its element's atoms, and its marks are the means around their 10% and 90% points. Its count includes its share of the bonds, so a formally empty shell has one too.", "Energies are from the Fermi level, and states are counted down to −12 eV, or −17 for Ga 4s and Ga 4p. A shell may have gaps between its marks, so its centre is a mean and needn't be a level. Weight in a distant band can pull a mark far out, and the centre too.", "Densities of states are of both spins, and are converged to about 5%, except beside narrow peaks and in dips. Those at the Fermi level are averaged over about 0.1 eV, so beside a steep edge they take in its tail.", "The rest of the states lies in shells that aren't named, such as most elements' outer s, or in no orbital, as between the atoms. Most metals' empty p shells aren't projected on, so their neighbours' counts and shares take in part of that weight.", "The empty d shell of Ca is projected on for the shares, and not for the counts.", "The d shell of Ca is wide enough to take in part of the neighbours' states, so its weight at the Fermi level can be too high.", "These states are calculated without spin–orbit coupling, which would split Ir 5d."], "structure": {"cell": {"a": 10.639, "b": 4.316, "c": 8.528, "beta": 106.63}, "sites": [["Ca", "2a", 0, 0, 0], ["Ca", "4i", 0.3851, 0, 0.6223], ["Ir", "4i", 0.3016, 0, 0.2296], ["Ga", "4i", 0.101, 0, 0.6424], ["Ga", "4i", 0.2859, 0, 0.93]], "relaxed_in": "r²SCAN", "starting_structure": "a calculated one from the Alexandria database"}, "values": {"filled_shells": {"Ir 5d": {"electrons_per_atom": 8.2, "centre_eV": -2.43, "lower_mark_eV": -4.3, "upper_mark_eV": -1.2}, "Ga 4s": {"electrons_per_atom": 1.3, "centre_eV": -6.54, "lower_mark_eV": -9.3, "upper_mark_eV": -2.1}, "Ga 4p": {"electrons_per_atom": 2.5, "centre_eV": -2.85, "lower_mark_eV": -6.9, "upper_mark_eV": -0.4}}, "states_at_the_fermi_level_per_eV_per_atom": 0.39, "mean_states_per_eV_per_atom_in_ranges_from_the_fermi_level": {"−1.5 to 0 eV": 0.48, "−0.3 to 0 eV": 0.51, "0 to 0.3 eV": 0.36, "0 to 1.5 eV": 0.45}, "shares_at_the_fermi_level_percent": {"Ga 4p": 39, "Ca 3d": 26, "Ir 5d": 20, "Ga 4s": 3, "the rest": 11}, "states_at_the_fermi_level_per_eV_per_atom_of_its_element": {"Ca 3d": 0.31, "Ir 5d": 0.36, "Ga 4s": 0.031, "Ga 4p": 0.34}}, "ground_state": {"method": "r²SCAN", "program": "our DFT code", "energy_above_hull_meV_per_atom": 52, "magnetic_order": "none"}, "notes_on_the_results": {"notes": ["Within 1.5 eV of the Fermi level the density of states, per eV and atom and averaged over about 0.1 eV, is highest (0.59) at −0.40 eV. Within 1.5 eV of the Fermi level it is lowest (0.31) at −1.40 eV."]}, "run_times": {"this_property": ["Our DFT code, r²SCAN single point with density of states, 2 runs (9 atoms, 405 k-points, 2,312-point k-mesh for the density of states): 45 to 47 s each on 16 vCPUs (AMD EPYC).", "Of these, the runs added for the analysis of the shells (methods run: r²SCAN) used 13 vCPU-minutes.", "Of these, the runs added for the analysis of the Fermi level (methods run: r²SCAN) used 12 vCPU-minutes.", "A calculation may also rest on runs that weren't added for it."]}}